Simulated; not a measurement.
{"formula": "ScAlCO", "space_group": "P6_3mc", "property": "lattice thermal conductivity", "of": {"temperature_K": 300}, "method": {"name": "the phonons' Boltzmann equation with three-phonon, four-phonon and isotope scattering, and wave-like tunnelling between branches, on forces from r²SCAN", "program": "The DFT code, phono3py 4.13 and FourPhonon 1.3, with our own scripts for the force constants", "known_error": "In our test of r²SCAN near 300 K on 44 crystals that are bonded in three dimensions, it lay typically 13% above single crystals' measured values and 50% above polycrystals', and one in ten was off by a factor of 2."}, "notes": ["The crystal is taken as perfectly ordered, and any mixing of its elements on one kind of site, as in a solid solution, would usually lower the conductivity, and greatly if their masses differ widely.", "The conductivity is a mean over directions, for the perfect lattice as it is at 0 K, whether or not that survives to this temperature.", "The force constants were fitted to the forces in 108 randomly displaced supercells, with Born charges found by perturbation theory with r²SCAN.", "The strongest bonds set the cubic forces' share, which says little of a loosely held atom.", "The carriers' medians are weighted by the heat that each mode carries, and that of the free path needn't be the product of the other two. These medians follow whichever modes still carry the heat, so more scattering can raise them.", "Branches are counted from the lowest at each wavevector.", "The phonons' mesh has 1,445 wavevectors, and a listed mode's share of the heat is that of all its equivalent wavevectors together. The modes nearest Γ also stand for the longer waves that the mesh misses, so their shares, and those of the lowest frequencies, depend on the mesh.", "Tunnelling between branches is in the conductivity, and is left out of the shares of the heat and of the medians.", "The grains' walls are taken to scatter every phonon. The values by axis within one grain have the bulk crystal's tunnelling.", "Wavevectors q are in the reciprocal axes of the conventional cell.", "The remaining notes are on the crystal's structure and ground state.", "The gap in r²SCAN is typically 20 to 30% too narrow, by our tests."], "values": {"conductivity_W_per_m_K": 26, "conductivity_by_axis_W_per_m_K": {"a": 28, "b": 28, "c": 24}, "isotopically_pure_conductivity_W_per_m_K": 26, "conductivity_in_100_nm_grains_W_per_m_K": 15, "conductivity_by_axis_within_one_100_nm_grain_W_per_m_K": {"a": 17, "b": 17, "c": 12}, "frequency_below_which_heat_is_carried_in_100_nm_grains_cm-1": {"50%": 183, "90%": 336}, "percent_of_heat_by_the_lowest_three_branches_in_100_nm_grains": 45, "lattice_thermal_diffusivity_mm2_per_s": 10, "isochoric_heat_capacity_MJ_per_m3_K": 2.53, "heat_carriers": {"median_free_path_nm": 56, "median_speed_km_per_s": 5.3, "median_lifetime_ps": 9.7, "percent_of_heat_capacity_that_carries_half_the_heat": 1.5}, "frequency_below_which_heat_is_carried_cm-1": {"50%": 134, "90%": 298}, "percent_of_heat_by_frequency_cm-1": {"0 to 50": 9, "50 to 100": 27, "100 to 150": 21, "150 to 200": 12, "200 to 250": 11, "250 to 300": 9, "300 to 350": 4, "350 to 400": 2, "over 400": 4}, "percent_of_heat_by_branch": {"1": 19, "2": 22, "3": 20, "4": 9, "5": 10, "6": 5, "7 to 24": 15}, "modes_that_carry_the_most_heat": [{"branch": 2, "at": "q = (1/17, 0, 1/5)", "equivalent_wavevectors": 12, "frequency_cm-1": 57, "speed_km_per_s": 5.8, "lifetime_ps": 80, "percent_of_heat": 6.0}, {"branch": 3, "at": "q = (1/17, 0, 0)", "equivalent_wavevectors": 6, "frequency_cm-1": 69, "speed_km_per_s": 9.7, "lifetime_ps": 36, "percent_of_heat": 4.3}, {"branch": 2, "at": "q = (1/17, 0, 0)", "equivalent_wavevectors": 6, "frequency_cm-1": 42, "speed_km_per_s": 5.9, "lifetime_ps": 80, "percent_of_heat": 3.5}, {"branch": 3, "at": "q = (1/17, 0, 1/5)", "equivalent_wavevectors": 12, "frequency_cm-1": 93, "speed_km_per_s": 9.4, "lifetime_ps": 17, "percent_of_heat": 3.2}, {"branch": 1, "at": "q = (1/17, 0, 0)", "equivalent_wavevectors": 6, "frequency_cm-1": 39, "speed_km_per_s": 5.6, "lifetime_ps": 79, "percent_of_heat": 3.2}, {"branch": 1, "at": "q = (1/17, 0, 1/5)", "equivalent_wavevectors": 12, "frequency_cm-1": 56, "speed_km_per_s": 5.6, "lifetime_ps": 46, "percent_of_heat": 3.2}, {"branch": 3, "at": "q = (0, 0, 1/5)", "equivalent_wavevectors": 2, "frequency_cm-1": 68, "speed_km_per_s": 10, "lifetime_ps": 51, "percent_of_heat": 2.4}, {"branch": 1, "at": "q = (1/17, 1/17, 1/5)", "equivalent_wavevectors": 12, "frequency_cm-1": 77, "speed_km_per_s": 5.3, "lifetime_ps": 29, "percent_of_heat": 1.4}], "heat_capacity_weighted_anharmonic_linewidth_percent_of_frequency": 0.93, "cubic_forces_at_classical_thermal_displacements_percent_of_harmonic": 14, "four_phonon_percent_of_heat_carrying_phonons_scattering": 3, "tunnelling_percent_of_conductivity": 1}, "structure": {"cell": {"a": 3.245, "c": 10.177}, "sites": [["Sc", "2b", "1/3", "2/3", 0], ["Al", "2a", 0, 0, 0.2167], ["C", "2b", "1/3", "2/3", 0.6381], ["O", "2a", 0, 0, 0.3932]], "relaxed_in": "r²SCAN", "starting_structure": "a calculated one from the Materials Project"}, "ground_state": {"method": "r²SCAN", "program": "dft", "energy_above_hull_meV_per_atom": 0, "magnetic_order": "none"}, "notes_on_the_results": {"notes": ["The conductivity would be 4% higher without four-phonon scattering, and 2% lower in the relaxation-time approximation.", "Our own correction for the longest sound waves, which phono3py's mesh samples poorly, gives 12% of the conductivity.", "By the fitted force constants, the lowest optical mode at Γ is 128 cm⁻¹, moving the atoms mostly perpendicular to c, with 68% of its kinetic energy on Sc and 16% on Al; and the lowest mode of the waves that double the cell, at A, is 86 cm⁻¹, moving the atoms mostly perpendicular to c, with 53% of its kinetic energy on Sc, 24% on Al, 13% on O and 11% on C.", "A separate calculation of its harmonic spectrum, by frozen waves, found no imaginary mode at its own wavevectors."]}, "run_times": {"this_property": ["Drawing of randomly displaced supercells: 1 s on 4 vCPUs (AMD EPYC).", "r²SCAN single point, 88 runs: from 10 s (24 atoms, 20 k-points) to 33 s (40 atoms, 12 k-points) on 4 vCPUs, summing to 28 min.", "r²SCAN single point, 24 runs: from 8 s (24 atoms, 48 k-points) to 16 s (40 atoms, 36 k-points) on 16 vCPUs (AMD EPYC), summing to 4.6 min.", "r²SCAN DFPT permittivity and Born charges with their ground state (8 atoms, 243 k-points, 576-point k-mesh for the density and further k-points of its own for the field's response): 20 s on 4 vCPUs (AMD EPYC 9R45).", "phono3py and FourPhonon, phonon Boltzmann transport with three-phonon scattering and randomly sampled four-phonon processes, after a fit of force constants to given forces (8 atoms, 1,445 three-phonon q-points): 3.3 min on 16 vCPUs (AMD EPYC).", "Together these used 4.0 vCPU-hours."]}}